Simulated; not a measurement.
{"formula": "PtAl6Si2", "space_group": "P-62m", "property": "electric field gradients and quadrupole couplings", "method": {"name": "r²SCAN", "program": "dft", "known_error": "These runs use's own PAW data, which differ from the ground state's."}, "notes": ["The gradients are for atoms at rest. Vzz is the tensor's principal value of largest size. A coupling is the size of eQVzz/h, for the isotope's tabulated quadrupole moment Q (Stone, IAEA, INDC(NDS)-0833, 2021). A site's number counts its element's sites in the structure's order.", "Spin–orbit coupling is left out, which can move the gradients at and beside Pt. In our tests it moved some heavy elements' by next to nothing, and Bi's in Bi₂Se₃ by over half.", "We haven't compared a gradient at Pt with measurement, so the known error doesn't cover it."], "values": {"sites": {"Pt": {"Vzz_1e21_V_per_m2": 7.78, "asymmetry": 0.0, "Vzz_axis": "along c"}, "Al1": {"Vzz_1e21_V_per_m2": -2.59, "asymmetry": 0.54, "isotope": "27Al", "quadrupole_coupling_size_MHz": 9.17, "highest_NQR_line_MHz": 2.61}, "Al2": {"Vzz_1e21_V_per_m2": 0.83, "asymmetry": 0.49, "isotope": "27Al", "quadrupole_coupling_size_MHz": 2.93, "highest_NQR_line_MHz": 0.841}, "Si": {"Vzz_1e21_V_per_m2": 1.43, "asymmetry": 0.0}}}, "structure": {"cell": {"a": 6.637, "c": 3.793}, "sites": [["Pt", "1a", 0, 0, 0], ["Al", "3f", 0.3911, 0, 0], ["Al", "3g", 0.7411, 0, 0.5], ["Si", "2d", "1/3", "2/3", 0.5]], "relaxed_in": "r²SCAN", "starting_structure": "a calculated one from the Alexandria database"}, "ground_state": {"method": "r²SCAN", "program": "dft", "energy_above_hull_meV_per_atom": 93, "magnetic_order": "none"}, "notes_on_the_results": {"notes": ["By Löwdin's projections in the DFT code, Pt's d orbitals hold 8.98 electrons, and dxy + dx²−y² − (dxz + dyz)/2 − dz² is 0.00, with z along the axis of Vzz. These counts move charge from anions to cations, so they compare only between sites with like neighbours, and to about 0.03 electron. A positive imbalance makes Vzz more positive, but uneven p orbitals, which aren't counted, often outweigh it.", "The gradient at Pt is what is left of large parts that cancel.", "At Al1, Al2 and Si, a coarser mesh of k-points may change the gradient by up to a quarter, or by 0.04 × 10²¹ V/m² where it is small."]}, "run_times": {"this_property": ["r²SCAN single point with electric field gradients (9 atoms, 3,234 k-points): 47 s on 4 vCPUs (Intel Xeon).", "r²SCAN single point with electric field gradients on a coarser k-mesh as a check (9 atoms, 1,700 k-points): 32 s on 4 vCPUs (Intel Xeon).", "r²SCAN single point (9 atoms, 832 k-points): 12 s on 4 vCPUs (AMD EPYC).", "Together these used 6.1 vCPU-minutes."]}}